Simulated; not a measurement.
{"formula": "Rb2Li2SiO4", "space_group": "P-1", "property": "point defect", "of": {"defect": "Rb vacancy", "site": ["Rb", "2i", 0.025, 0.1521, 0.2651]}, "method": {"name": "DD-RSH-CAM supercell at one k-point, with the atoms held where r²SCAN left them after a search in PBEsol, and corrected for its size", "program": "VASP 6.6.1, with our DFT code for the band gap and the permittivities, and pydefect 0.10.1 for the correction"}, "notes": ["In our tests on nine oxides of Zn, Cd or main-group metals, DD-RSH-CAM's gap was always wider than the measured one, by 0.7 eV on average. So this gap may be too wide, and levels may lie nearer one edge or both than is given.", "The remaining notes are on the crystal's structure and ground state.", "The gap in r²SCAN is typically 20 to 30% too narrow, by our tests."], "caution": "Some of these results are doubtful; see the notes after them.", "structure": {"cell": {"a": 5.458, "b": 5.634, "c": 8.672, "alpha": 83.65, "beta": 74.92, "gamma": 85.94}, "sites": [["Rb", "2i", 0.025, 0.1521, 0.2651], ["Rb", "2i", 0.2911, 0.7256, 0.0205], ["Li", "2i", 0.1971, 0.593, 0.4197], ["Li", "2i", 0.4287, 0.1857, 0.4387], ["Si", "2i", 0.3535, 0.3137, 0.72], ["O", "2i", 0.1398, 0.3581, 0.6128], ["O", "2i", 0.2298, 0.2057, 0.9023], ["O", "2i", 0.4196, 0.8663, 0.3807], ["O", "2i", 0.4994, 0.5598, 0.7191]], "relaxed_in": "r²SCAN", "starting_structure": "a calculated one from the Materials Project"}, "values": {"host_band_gap_eV": 8.23, "stable_charges": [0, -1], "further_charges_may_be_stable": true, "transition_levels": [{"charges": "0/-1", "above_valence_band_eV": 2.3, "below_conduction_band_eV": 5.93}]}, "ground_state": {"method": "r²SCAN", "program": "our DFT code", "energy_above_hull_meV_per_atom": 0, "magnetic_order": "none"}, "notes_on_the_results": {"notes": ["Charges from +1 to −1 were calculated, in a supercell of 72 atoms whose images lie 10.3 Å apart. There, at one mean-value k-point, away from Γ, VASP relaxed ten defect structures with PBEsol, and then, with r²SCAN, the best at each charge that the defect held. A relaxation stops, often at its first step in the second functional, once it is predicted to gain under 4 meV more in the first or 8 meV in the second, and that gain is counted. One that runs out of steps may have up to 50 meV left. The size correction (after Kumagai and Oba) uses a static permittivity of 7.0 to 9.9 by axis. Of two sites it is on the one that is lowest at a charge of −1, by 0.09 eV in PBEsol. Its other charges were started only there, and on another site its levels may differ.", "VASP then ran DD-RSH-CAM on two of the defect's structures and on the perfect cell, with the atoms held. Those are the states that were stable in r²SCAN or might become so, and the hybrid hasn't tested any other charge. The valence-band top is the perfect cell's highest level, moved by r²SCAN's step from its k-point to the true top, and the gap of 8.2 eV is DD-RSH-CAM's by our DFT code. DD-RSH-CAM's share of exact exchange falls from 100% at short range to 38% at long range, which is the inverse of the crystal's electronic permittivity, and is half way between at 0.3 Å.", "As the Fermi level rises through the gap, the defect's charge goes from 0 to −1. (0/−1) lies 2.30 eV above the valence-band top and 5.93 eV below the conduction-band bottom. No positive state was found to be stable in the gap (but no starting structure put a second hole into the first one's distortion).", "Counting from the valence-band top, the study from r²SCAN's energies, in HSE06's gap of 5.7 eV, has (0/−1) at 1.46 eV. That puts (0/−1) 4.27 eV below HSE06's conduction-band bottom. That study's energy at a charge of 0 isn't plain r²SCAN's, whose self-interaction tends to spread a carrier. The trapped hole's energy is taken from its orbital, as calculated in the same structure without that carrier.", "At a charge of −1, its 8 nearest O (at first 2.92 to 3.38 Å away) move about 0.1 Å outwards, its 6 nearest Li (at first 3.00 to 3.55 Å away) move about 0.1 Å inwards, its 2 nearest Rb (at first 3.37 Å away) move about 0.3 Å inwards, and its 2 nearest Si (at first 3.42 to 3.52 Å away) move about 0.05 Å outwards. At a charge of 0, with one unpaired electron and 68% of the atoms' spin on one O, its 8 nearest O (at first 2.92 to 3.38 Å away) move about 0.1 Å outwards, its 6 nearest Li (at first 3.00 to 3.55 Å away) move by up to 0.2 Å inwards, its 2 nearest Rb (at first 3.37 Å away) move about 0.25 Å inwards, and its 2 nearest Si (at first 3.42 to 3.52 Å away) move by under 0.05 Å on average.", "At a charge of 0, DD-RSH-CAM leaves a force of 2.2 eV/Å, net of any in the perfect cell, on an atom, so that state might gain up to some tenths of an eV by relaxing. With self-interaction taken out, the study in r²SCAN traps a hole 1.46 eV from the valence-band top, at a charge of 0. Methods can differ by half an eV or more on such a carrier, even on one structure."], "on_the_method": {"known_error": "This sort of defect wasn't checked systematically, but donors' levels deeper than 0.1 eV were 0.4 eV from measured ones on average, and anion vacancies' 0.2 eV."}}, "run_times": {"this_property": ["Our DFT code, r²SCAN DFPT permittivity and Born charges with their ground state (18 atoms, 36 k-points, further k-points of its own for the field's response): 27 s on 16 vCPUs (Intel Xeon).", "Our DFT code, RPA@r²SCAN dielectric matrix at one q-point with its ground state (18 atoms, 2 k-points, 1,067 empty bands, 150 eV screening cutoff): 38 s on 16 vCPUs (Intel Xeon).", "Our DFT code, DD-RSH-CAM single point (18 atoms, 24 k-points): 96 s on 16 vCPUs (Intel Xeon).", "Our DFT code, DD-RSH-CAM's screened stand-in single point with band energies (18 atoms, 24 k-points, bands at 1 k-point): 78 s on 16 vCPUs (Intel Xeon).", "Our DFT code, r²SCAN single point (18 atoms, 36 k-points): 9 s on 4 vCPUs (Intel Xeon).", "Our DFT code, HSE06 single point with band energies (18 atoms, 24 k-points, bands at 1 k-point): 49 s on 16 vCPUs (AMD EPYC).", "Our DFT code, r²SCAN single point with band energies (18 atoms, 84 k-points, bands at 4 k-points): 8 s on 16 vCPUs (Intel Xeon).", "Our DFT code, r²SCAN DFPT Γ-point phonons, permittivity and Born charges with their ground state (18 atoms, 36 k-points, further k-points of its own for the field's response): 1.7 min on 4 vCPUs (Intel Xeon 6975P-C).", "pydefect, finite-size charge corrections, 19 runs: 2 to 3 s each on 4 vCPUs, summing to 42 s.", "Its runs, timed or not, include those on the perfect crystal, and the semilocal search for the defect's structures."]}}